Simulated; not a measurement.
{"formula": "Y2CuGe4O12", "space_group": "P-1", "property": "a calculation that gave no result", "of": {"calculation": "magnetocrystalline anisotropy", "settings": {"functional": "r2SCAN", "self-consistent": false}}, "method": {"name": "magnetocrystalline anisotropy, for the crystal as relaxed in r²SCAN+U (U = 3 eV on Cu)", "program": "dft"}, "notes": ["The remaining notes are on the crystal's structure and ground state.", "In our tests on ten oxides and oxychlorides of divalent Cu, the gap in r²SCAN with a U missed measured ones by 0.4 eV on average, and was from 1.0 too narrow to 0.4 too wide.", "r²SCAN+U can choose the wrong magnetic order, or give one to a crystal that really has none."], "caution": "The crystal's structure or ground state is in some doubt; see the notes after the results.", "structure": {"cell": {"a": 4.921, "b": 7.202, "c": 7.935, "alpha": 66.35, "beta": 87.09, "gamma": 77.44}, "sites": [["Y", "2i", 0.046, 0.7692, 0.4526], ["Cu", "1a", 0, 0, 0], ["Ge", "2i", 0.4203, 0.382, 0.7951], ["Ge", "2i", 0.4598, 0.1668, 0.2218], ["O", "2i", 0.2176, 0.4234, 0.6066], ["O", "2i", 0.2274, 0.0656, 0.3881], ["O", "2i", 0.2532, 0.7739, 0.1924], ["O", "2i", 0.2482, 0.0069, 0.7975], ["O", "2i", 0.2651, 0.3012, 0.0098], ["O", "2i", 0.4158, 0.6542, 0.7163]], "relaxed_in": "r²SCAN+U (U = 3 eV on Cu)", "starting_structure": "a calculated one from the Open Quantum Materials Database"}, "ground_state": {"method": "r²SCAN+U", "program": "dft", "energy_above_hull_meV_per_atom": 19, "magnetic_order": "ferromagnetic", "kind_of_order_is_decided_in_this_method": false}, "notes_on_the_results": {"notes": ["The anisotropy is not settled, since second variation couldn't be solved, and self-consistent runs alone aren't made for an order of so low a symmetry. The finest k-mesh has 45 points, with a smearing of 0.05 eV.", "The remaining notes are on the crystal's structure and ground state.", "The magnetic order is undecided, since the lowest states are too close to rank with confidence.", "The gap depends on the order: in r²SCAN+U and on the same k-points, another state, with opposed spins and no net moment, has a gap that is 0.10 eV wider."]}, "run_times": {"this_calculation": ["r²SCAN single point with force-theorem magnetic anisotropy, stopped by an error (19 atoms, 45 k-points, spin-polarised): 31 s on 16 vCPUs (AMD EPYC).", "r²SCAN single point (19 atoms, 45 k-points, spin-polarised): 18 s on 16 vCPUs (AMD EPYC).", "pymatgen, Ewald sums of magnetic dipoles: 1 s on 4 vCPUs (AMD EPYC).", "Together these used 13 vCPU-minutes."]}}